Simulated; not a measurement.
{"formula": "C10H6Br2Cl2CuF2N2", "space_group": "P2_1/c", "property": "relaxed structure and formation energy", "method": {"name": "r²SCAN+rVV10", "program": "dft", "known_error": "On molecular and organic crystals with hydrogen in our tests, none with a Hubbard U, it put 14 formation energies 0.1 eV per atom below their measured enthalpies, and made volumes 5% too small, on average. Its competing phases and elements may have used any of our builds. Put on one zero, their energies agreed within 0.13 meV per atom in nine of ten, but about one magnetic run in fifty ended in another state."}, "notes": ["The hull is built from a list of measured and predicted phases of these elements, in the same method. Most of those were relaxed by a learned potential and then loosely by DFT, which in a few left the potential's cell as it was.", "In our tests the cohesive energies of 22 transition metals missed by 0.4 eV per atom on average, and a compound carries its elements' errors in proportion.", "The formation energy leaves out zero-point energy, which matters with so much hydrogen.", "The cohesive energy is relative to free atoms, and not to free molecules.", "An organic compound can lie far above the hull and still keep, since its bonds change only over high barriers.", "The groups are judged by their atoms' distances, and leave out bonds to metals.", "A label such as C1 counts that element's sites, in the structure's order.", "Our list of phases has no other structure of this formula, so none was compared.", "r²SCAN binds monovalent Cu in halides too weakly against divalent Cu and the metal, by 0.3 to 0.5 eV for each Cu atom in our tests against measurement. So it makes the real CuCl, CuBr and CuI unstable, and halides with less Cu too stable.", "Without a U, the gap in r²SCAN+rVV10 of a compound with moments on an open d shell can be several times too narrow.", "r²SCAN+rVV10 can choose the wrong magnetic order, or give one to a crystal that really has none."], "caution": "Some of these results are doubtful; see the notes after them.", "structure": {"cell": {"a": 5.886, "b": 11.82, "c": 9.817, "beta": 104.26}, "sites": [["Cu", "2a", 0, 0, 0], ["C", "4e", -0.0021, 0.2285, 0.0956], ["C", "4e", 0.0502, 0.1573, 0.6141], ["C", "4e", 0.2205, 0.1132, 0.5533], ["C", "4e", 0.2617, 0.2014, 0.9597], ["C", "4e", 0.3269, 0.1863, 0.4781], ["N", "4e", 0.0962, 0.1606, 0.0184], ["H", "4e", 0.0395, 0.6055, 0.8242], ["H", "4e", 0.274, 0.0255, 0.5664], ["H", "4e", 0.3477, 0.1436, 0.9025], ["Br", "4e", 0.2153, 0.6586, 0.3151], ["Cl", "4e", 0.3129, 0.5413, 0.6797], ["F", "4e", 0.5015, 0.15, 0.4243]], "relaxed_in": "r²SCAN+rVV10", "before_relaxation": {"source": "a measured one from the Crystallography Open Database", "space_group": "P2_1/c", "cell": {"a": 5.71, "b": 11.981, "c": 10.478, "beta": 103.66}, "sites": [["Cu", "2a", 0, 0, 0], ["C", "4e", 0.001, 0.225, 0.1031], ["C", "4e", 0.0514, 0.1635, 0.6233], ["C", "4e", 0.2157, 0.1152, 0.5623], ["C", "4e", 0.2567, 0.2067, 0.9651], ["C", "4e", 0.3185, 0.1827, 0.4843], ["N", "4e", 0.0964, 0.161, 0.0247], ["H", "4e", 0.0233, 0.6214, 0.8231], ["H", "4e", 0.2554, 0.04, 0.5735], ["H", "4e", 0.3264, 0.1633, 0.9104], ["Br", "4e", 0.2146, 0.6518, 0.3128], ["Cl", "4e", 0.3093, 0.5461, 0.6683], ["F", "4e", 0.485, 0.1409, 0.425]]}}, "values": {"formation_energy_eV_per_atom": -0.234, "energy_above_hull_meV_per_atom": 288, "cohesive_energy_eV_per_atom": 4.72, "band_gap_eV": 1.47, "gap_is_direct": false, "least_direct_gap_eV": 2.13, "density_g_per_cm3": 2.44, "volume_Å3_per_atom": 13.24, "magnetic_order": "ferromagnetic", "kind_of_order_is_decided_in_this_method": false, "net_moment_μB_per_formula_unit": 1.0, "covalent_groups_of_non_metals_per_formula_unit": {"C5H3BrFN": 2}, "dimensions_of_bonding": 0, "is_polar": false, "nearest_neighbours_Å": {"C–H": 1.08, "C–N": 1.33, "C–F": 1.34, "C–Br": 1.89, "Cu–N": 1.98, "Cu–Cl": 2.27}, "neighbours": {"Cu": "2 N at 1.98 Å (180° apart) and 2 Cl at 2.27 Å [CuN₂Cl₂ square]", "C1": "1 N at 1.33 Å, 1 C at 1.39 Å (N–C–C 123°) and 1 Br at 1.89 Å", "C2 and C3": "1 H at 1.08 to 1.09 Å and 2 C at 1.38 to 1.39 Å (C–C–C 118°)", "C4": "1 H at 1.09 Å, 1 N at 1.34 Å and 1 C at 1.38 Å (N–C–C 120°)", "C5": "1 F at 1.34 Å and 2 C at 1.38 Å", "N": "2 C at 1.33 and 1.34 Å (120° apart) and 1 Cu at 1.98 Å", "H1, H2 and H3": "1 C at 1.08 to 1.09 Å", "Br": "1 C at 1.89 Å", "Cl": "1 Cu at 2.27 Å", "F": "1 C at 1.34 Å"}, "lowest_mixture_of_other_formulas": [{"formula": "C", "share_of_atoms": 0.38}, {"formula": "NH4Cl", "space_group": "P-43m", "share_of_atoms": 0.3, "formation_energy_eV_per_atom": -0.706, "structure_is_from": "the Materials Project"}, {"formula": "CF4", "space_group": "C2/c", "share_of_atoms": 0.1, "formation_energy_eV_per_atom": -2.036, "structure_is_from": "the Materials Project"}, {"formula": "NH4Br3", "space_group": "Pnma", "share_of_atoms": 0.08, "formation_energy_eV_per_atom": -0.467, "structure_is_by_analogy": true}, {"formula": "CuBr2", "space_group": "C2/m", "share_of_atoms": 0.075, "formation_energy_eV_per_atom": -0.422, "structure_is_from": "the Materials Project"}, {"formula": "CuCl2", "space_group": "C2/m", "share_of_atoms": 0.045, "formation_energy_eV_per_atom": -0.804, "structure_is_from": "the Materials Project"}, {"formula": "N2", "space_group": "P4_2/mnm", "share_of_atoms": 0.02, "formation_energy_eV_per_atom": -0.047, "structure_is_from": "the Materials Project"}], "energy_above_that_mixture_meV_per_atom": 288}, "measured": ["Measured at 170 K: a = 5.710 Å, b = 11.981 Å, c = 10.478 Å and β = 103.66° (Puttreddy et al., CrystEngComm, 2018; COD 7230219). The relaxed volume is 5.0% smaller. In the measured cell, the relaxed fractional coordinates put every atom but H within 0.15 Å of its measured place, and every H within 0.29 Å. A measured place of H is often rough, above all where it was found with X-rays, which hardly see H and put it too near the atom that it is bonded to."], "notes_on_the_results": {"notes": ["DFT reaches this structure both by itself and after a learned potential has taken the relaxation's first steps. No distortion of lower symmetry was looked for, except any that an order of spins or orbitals brings, so the crystal may be unstable against one.", "The lowest orders that were compared lie within 1 meV per magnetic atom of each other, so in this method the crystal would order only below about 10 K, if at all, unless other pairs of spins couple more strongly.", "Its cell's c ends 6% shorter than in the measured structure from which it began. The calculation leaves out thermal and zero-point expansion.", "The strongest bonds, judged by their lengths, form separate CuC₁₀N₂H₆Br₂Cl₂F₂ groups, and the shortest contact between those is H–F at 2.45 Å. Between atoms other than H it is Br–F at 3.20 Å.", "The formation energy is relative to fcc Cu, graphite, N₂ molecules, H₂ molecules, solid Br₂, Cl₂ molecules and F₂ molecules.", "The magnetic order is undecided, since the lowest states are too close to rank with confidence.", "The band gap runs from the top of the valence bands at Γ in the majority spin to the bottom of the conduction bands at a point near k = (0.1, 0.02, 0.18) in the other. At their nearest, the two edges' k-points lie 0.18 Å⁻¹ apart. The least direct gap within one spin lies at Γ. Here k is in the reciprocal axes of the conventional cell."]}, "run_times": {"relaxation_and_ground_state": ["The learned potential PET-MAD, first guess at the structure, which DFT may not use (50 atoms): 17 s on 4 vCPUs (Intel Xeon).", "r²SCAN+rVV10 single point, 12 runs: from 8 s (50 atoms, 12 k-points, spin-polarised, light settings) to 43 s (50 atoms, 20 k-points, spin-polarised) on 16 vCPUs, summing to 3.9 min.", "r²SCAN+rVV10 relaxation, 7 runs (spin-polarised): from 23 s (50 atoms, 12 k-points, 9 steps) to 3.5 min (100 atoms, 48 k-points, 2 steps) on 16 vCPUs, summing to 10 min.", "r²SCAN+rVV10 single point with band energies, 2 runs (50 atoms, 96 k-points, spin-polarised): 33 s (bands at 22 k-points) and 3.8 min (bands at 64 k-points) on 16 vCPUs.", "Together these used 4.9 vCPU-hours."]}}